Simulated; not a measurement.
{"formula": "HgPtBr5", "space_group": "C2/c", "property": "Bader charges", "method": {"name": "r²SCAN+rVV10, with Bader's analysis of the density", "program": "our DFT code", "known_error": "In our tests on over 100 crystals, our DFT code's and VASP's mean charges of an element differed by 0.01 e in the median, and by about 0.3 e at most, in perchlorates, where our DFT code's match a calculation with all the electrons."}, "notes": ["A Bader charge is not an oxidation state: in a salt it's usually smaller, and in an alloy it also counts how the atoms share the space.", "Our own script averages the atoms' charges, and gives any maximum of the density on a bond between two like atoms of a non-metal or metalloid to those atoms.", "Electrons between the atoms, as in an electride, count as an atom's unless the density has a maximum there.", "The values leave out spin–orbit coupling."], "caution": "The crystal's structure or ground state is in some doubt; see the notes after the results.", "values": {"mean_charges_e": {"Hg": 0.74, "Pt": 0.54, "Br": -0.26}, "mean_basin_volumes_Å3": {"Hg": 22.9, "Pt": 17.6, "Br": 31.3}}, "structure": {"cell": {"a": 9.845, "b": 8.62, "c": 10.106, "beta": 113.1}, "sites": [["Hg", "4e", 0, 0.0706, 0.25], ["Pt", "4c", 0.25, 0.25, 0], ["Br", "4e", 0, 0.7423, 0.25], ["Br", "8f", 0.0989, 0.3221, 0.1346], ["Br", "8f", 0.2051, -0.0277, 0.0187]], "relaxed_in": "r²SCAN+rVV10", "starting_structure": "a calculated one from the Alexandria database"}, "ground_state": {"method": "r²SCAN+rVV10", "program": "our DFT code", "energy_above_hull_meV_per_atom": 24, "magnetic_order": "none"}, "notes_on_the_results": {"notes": ["The remaining notes are on the crystal's structure and ground state.", "The crystal's relaxation moved far from the starting structure.", "The ground state's bands, in r²SCAN+rVV10, touch or overlap only slightly, and that functional can close a real gap."]}, "run_times": {"this_property": ["Our DFT code, r²SCAN+rVV10 single point with Bader charges (14 atoms, 240 k-points): 12 s on 16 vCPUs (AMD EPYC)."]}}